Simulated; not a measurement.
{"step": "Al(C2H5)2Cl* → Al(C2H5)Cl* + C2H5*", "face": "RhAl(110)", "about": "Part of a network of reactions for the thermal atomic layer deposition of RhAl on itself. The slab was cut from the crystal at rev-vdW-DF2's lattice (a = 2.990 Å), and is 6.4 Å thick, with its lowest 50% of atoms held and Al and Rh outermost. In rev-vdW-DF2 it had the lowest surface energy of 8 endings of 5 low-index faces that aren't polar, each in its smallest cell, at chemical potentials midway between those of the film's equilibria with its two neighbouring solids. In rev-vdW-DF2's tests of this slab with Cl, CO and an adatom, a finer k-mesh than the energies' moved an energy of adsorption by up to 0.04 eV (2.3%), a wider cell (where the site was the same) by 0.009 eV (0.5%), and more held layers by 0.06 eV (3.7%), where the percentages are of those energies' mean size.", "method": "Plane-wave PAW DFT in our DFT code. rev-vdW-DF2 made the structures and vibrations, from starts that learned potentials proposed, and r²SCAN+rVV10, optB88-vdW and RPBE are single points on those structures. optB88-vdW is close kin to rev-vdW-DF2, so their agreement shows little, and RPBE has no dispersion, so it binds large fragments too weakly. A star marks what is adsorbed. Each fragment is alone in its cell on a clean face, where a film that grows is crowded and rough. Energies are electronic, with no zero-point energy unless they say so. The slab is Al32Rh32, with its lowest 32 atoms held, in a cell of 1.01 nm² by 25 Å, with a dipole correction. Its k-mesh is 2×2 shifted for structures and 3×3 for energies, which are extrapolated from a Gaussian smearing of 0.2 eV. Each energy had a search for lower electronic states. rev-vdW-DF2's also tested for a magnet, and the other methods have spin only where it found one. Wavenumbers are with the slab held still, so by the reduced mass the stretch of a bond to one of its atoms is too low, by up to about half where that atom is much the lighter. Reactants and products are each at their lowest found, and apart, from runs that aren't among those timed here. Free molecules and solids were relaxed in rev-vdW-DF2 too, in cells and meshes of their own, and each method has one cutoff for them and the slab. Atoms count as bonded within 1.22 times the sum of their covalent radii plus 0.1 Å, and hollows of different stacking aren't told apart.", "search": "The learned potential PET-MAD began 18 scans and 40 guesses with the bonds half made, and refined the lowest, which it also tried at 24 other places. Another learned potential climbed from 32 copies of the lowest tops. DFT tried 4 of the lowest paths, and a lower one may exist. Moves between sites and conformers are taken to be faster than the step. One calculator jumped between all these structures, which is the likely cause of any warning on its trajectory's energy.", "known_errors": ["Against 15 barriers of small molecules on Ru, Rh, Ir and NiAl, derived from measurements (three are those of functionals that match molecular beams, one of them RPBE), the mean absolute error was 0.41 eV (46% of the mean size) in rev-vdW-DF2, 0.50 (55%) in r²SCAN+rVV10, 0.35 (39%) in optB88-vdW and 0.16 (18%) in RPBE. On average rev-vdW-DF2 put the 7 from the gas 0.56 eV (77%) too low, the 5 splittings on the surface 0.29 eV (31%) too low and the 3 recombinations 0.28 eV (22%) too high. In rev-vdW-DF2, 29 differences between them of over 0.2 eV (0.87 on average) were 58% off, and 86% had the right sign. So rev-vdW-DF2 missed our pass mark (0.2 eV and 25%, with differences under 50% off and 85% right in sign). RPBE met it. Trends between faces are barely tested. No measured case had a halogen, a precursor or a large ligand, or was on Mo or a silicide.", "In all 26 whole reactions that were checked against tabulated enthalpies (of metal halides, carbonyls and RuO₄), all four methods put the way from the gaseous precursor to the film too far uphill, by a mean 1.6 to 1.9 eV a molecule (47% to 57% of the mean size). Their spread doesn't show this error, and how it's shared among the steps is unknown.", "A random 162 steps were searched again on PET-MAD alone, about three times as hard and from another seed. In rev-vdW-DF2 its top was over 0.1 eV lower (about 14% of a typical barrier) in 24, and that much higher in 11. Only 10 of the lower ones were converged saddles that lead to the products, and those were at most 0.5 eV lower.", "As a test of the program alone, VASP made r²SCAN+rVV10 single points on the same structures for 1099 steps of smaller fragments without spin. Its barriers differed from our DFT code's by a mean 0.004 eV (0.6% of their mean size), and by at most 0.03."], "outcome": "The top is a saddle that was converged on DFT's forces, with a negative curvature along its mode. DFT relaxations from its two sides gave the structures before and after it. Those could stop at 0.05 eV/Å, so either may be a shelf and no true minimum.", "top_above_the_reactants_eV": {"r²SCAN+rVV10": 0.29, "optB88-vdW": 0.34, "RPBE": 0.38}, "top_above_the_free_molecule_eV": {"r²SCAN+rVV10": -1.77, "optB88-vdW": -1.43, "RPBE": -0.07, "signs": "agree"}, "reaction_energy_eV": {"rev-vdW-DF2": -0.12, "r²SCAN+rVV10": -0.04, "optB88-vdW": -0.13, "RPBE": -0.26, "range": "0.22 eV, 160% of their mean size (0.09 eV without RPBE)", "signs": "agree"}, "rates": {"about": "By transition-state theory, at kT/h over the highest in free energy of the top and the two sides, with no tunnelling, diffusion or count of equivalent paths. Where two fragments meet, a constant is per site, and is to be multiplied by both coverages. The adsorbate's atoms vibrate harmonically on a rigid slab, with imaginary modes and those under 50 cm⁻¹ raised to that, which understates the entropy of what is loosely bound.", "°C": [200, 300, 400], "forward": {"rev-vdW-DF2_zero_point_change_to_the_top_eV": -0.06, "rev-vdW-DF2_prefactor_over_the_top_at_300_°C_per_s": "9.9e+12", "log10_rate_constant_per_s": {"rev-vdW-DF2": [9.9, 10.5, 10.9], "r²SCAN+rVV10": [10.5, 10.9, 11.3], "optB88-vdW": [10.0, 10.6, 10.9], "RPBE": [9.6, 10.2, 10.6], "range": [0.9, 0.7, 0.7], "range_without_RPBE": [0.6, 0.4, 0.4]}}, "backward": {"rev-vdW-DF2_zero_point_change_to_the_top_eV": -0.04, "rev-vdW-DF2_prefactor_over_the_top_at_300_°C_per_s": "5.3e+11", "log10_rate_constant_per_s": {"rev-vdW-DF2": [7.2, 8.0, 8.5], "r²SCAN+rVV10": [8.6, 9.1, 9.5], "optB88-vdW": [7.1, 7.9, 8.5], "RPBE": [5.3, 6.4, 7.2], "range": [3.3, 2.7, 2.3], "range_without_RPBE": [1.5, 1.2, 1.0]}}, "from_the_gas": {"about": "Of an ideal gas that is trapped at every collision, and then either leaves or takes this step, on 15 sites a nm².", "collisions_per_site_and_s_at_10_Pa": [7400.0, 6700.0, 6200.0], "log10_chance_per_collision": {"rev-vdW-DF2": [0.0, 0.0, 0.0], "r²SCAN+rVV10": [0.0, 0.0, 0.0], "optB88-vdW": [0.0, 0.0, 0.0], "RPBE": [-4.7, -4.8, -4.8], "range": [4.7, 4.8, 4.8], "range_without_RPBE": [0.0, 0.0, 0.0]}}}, "in_rev-vdW-DF2": {"apart": {"Al(C2H5)2Cl*": "Al to 2 Al and 2 Rh; C to 1 Rh; Cl to 1 Al", "Al(C2H5)Cl*": "Al to 2 Al and 2 Rh; Cl to 1 Al", "C2H5*": "C to 1 Rh"}, "along_the_path": {"before": {"eV_against_the_top_on_the_structures_mesh": -0.1, "parting_Al1–C2_Å": 2.05, "bonded": "Al to 1 Al and 2 Rh; Cl to 1 Rh"}, "top": {"eV_against_the_top_on_the_structures_mesh": 0.0, "parting_Al1–C2_Å": 2.54, "bonded": "Al to 1 Al and 1 Rh; C to 1 Al; Cl to 1 Rh"}, "after": {"eV_against_the_top_on_the_structures_mesh": -0.11, "parting_Al1–C2_Å": 3.3, "bonded": "Al to 2 Al and 1 Rh; C to 1 Al and 1 Rh; Cl to 1 Rh"}}, "at_the_top": {"bonds_to_the_slab_Å": {"Al1–Rh(s)": [2.41], "Al1–Al(s)": [2.79], "C2–Al(s)": [2.14], "Cl16–Rh(s)": [2.58]}, "own_bonds_Å": {"Al1–C2": 2.54, "C2–C5": 1.53, "Al1–C9": 1.97, "C9–C12": 1.53, "Al1–Cl16": 2.28}, "bader_charge_e": -0.05, "bader_charges_e": {"Al1": 2.08, "C2": -0.68, "C5": 0.02, "C9": -0.65, "C12": 0.04, "Cl16": -0.72}, "work_function_eV": {"clean": 5.05, "with_it": 4.66}, "d_band_centre_of_the_bonded_atoms_when_clean_eV": -1.61, "largest_move_of_a_slab_atom_Å": 0.14, "wavenumbers_cm-1": "101i 35 54 63 69 83 108 136 166 176 181 196 225 231 307 359 365 507 583 601 849 900 933 936 978 990 1150 1164 1186 1210 1345 1347 1367 1392 1392 1432 1445 1456 2557 2796 2821 2902 2925 2937 2940 2974 2994 2997", "structure_Å": "Al1 0.00 0.00 2.11; C2 2.30 -1.09 2.12; H3 2.58 -2.16 1.88; H4 1.52 -1.32 2.89; C5 3.49 -0.42 2.80; H6 3.81 -0.96 3.71; H7 3.27 0.62 3.08; H8 4.37 -0.38 2.12; C9 -0.76 -0.63 3.82; H10 -0.96 -1.71 3.71; H11 -1.76 -0.16 3.88; C12 0.04 -0.35 5.10; H13 0.23 0.73 5.23; H14 -0.49 -0.70 6.00; H15 1.02 -0.85 5.09; Cl16 0.92 2.05 2.49; Al(s) 1.91 -0.41 0.13; Rh(s) -0.70 -0.36 -0.16; Rh(s) 1.05 2.07 -0.09"}}, "notes": ["No barrier was sought between the gas and its adsorbed state."], "run_times": ["a search for a fragment's poses with the learned potential PET-MAD (80 atoms): 496 s on 16 vCPUs (AMD EPYC).", "a search for a step's saddles with the learned potential PET-MAD (80 atoms): 759 s on 16 vCPUs (AMD EPYC).", "rev-vdW-DF2 search for a saddle and its ends in our DFT code, with the learned potential PET-MAD choosing the steps (80 atoms): 1,272 s on 16 vCPUs (Intel Xeon).", "rev-vdW-DF2 relaxation of a slab in our DFT code (64 atoms): 21 s on 16 vCPUs (AMD EPYC).", "rev-vdW-DF2 single point on a slab in our DFT code, with a search for lower electronic states, 3 runs (64 to 80 atoms): 12 to 174 s each on 16 vCPUs (AMD EPYC).", "r²SCAN+rVV10 single point on a slab in our DFT code, with a search for lower electronic states, 2 runs (64 to 80 atoms): 72 to 99 s each on 16 vCPUs (AMD EPYC).", "optB88-vdW single point on a slab in our DFT code, with a search for lower electronic states, 2 runs (64 to 80 atoms): 21 to 39 s each on 16 vCPUs (AMD EPYC).", "RPBE single point on a slab in our DFT code, with a search for lower electronic states, 2 runs (64 to 80 atoms): 18 to 31 s each on 16 vCPUs (AMD EPYC).", "searches for saddles and their ends with a learned potential, and not DFT (80 atoms): 15 s on one shared H100.", "rev-vdW-DF2 force constants of an adsorbate by finite differences in our DFT code, 3 runs (80 atoms): 761 to 856 s each on 16 vCPUs (Intel Xeon)."]}